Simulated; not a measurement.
{"series": "A free film of a compound in the phase antipolar orthorhombic (Pbca) with (010) faces, 6 layers of cations thick, at its crystal's own lattice, with 2 × (H2O taken up) on each face of the cell", "what_changes": "the compound", "about": "These values are gathered from the members' own records, and the series may have further members that aren't given here. A pair of members is compared in the methods that have both. The methods disagree on it if two put it in opposite orders, each by more than any stated margin, and it's otherwise too close to tell if one is within that margin. Signs are counted likewise. A percentage is null where the mean size is within the margin. Agreement between methods doesn't show that they're right.", "quantities": [{"quantity": "the mean surface energy of its two faces, against free H2O at 0 K, in J/m²", "methods_and_checks": ["Single points, in VASP unless another code is named, on r²SCAN+rVV10 structures that the learned potential PET-MAD searched, at 0 K with static nuclei. One-shot HSE06 is HSE06's energy and levels on r²SCAN+rVV10's orbitals, without self-consistency. r²SCAN+rVV10's adsorption energies of water, with no vibrations, against 10 heats measured on oxides' powders: 39% off on average (our mark is 25%), and 10 are too large in size; the changes between them are 59% off (mark 50%), and 26 of 33 go the right way. This missed our marks. r²SCAN+rVV10's adsorption energies of water and ammonia, with no vibrations, against 6 from thermal desorption off single faces of TiO2 and MgO: 24% off on average (our mark is 25%), and 5 are too large in size; the changes between them are 40% off (mark 50%), and 6 of 6 go the right way. This met our marks. r²SCAN+rVV10's surface energies with water, against 7 measured on powders: 62% off on average (our mark is 25%), and 0 are too large in size; the changes between them are 92% off (mark 50%), and 13 of 17 go the right way. This missed our marks. A search with twice the effort, from another seed, found a lower form, by over 0.02 J/m², in 3 of 34 films with an ending or moved ions that keep their phase. The largest gain was 0.09 J/m², or 8% of their mean surface energy. The records give the forms so found, but a film with no such start may have missed as much."], "members": [{"member": "HfO2", "note": "The bare film that its change counts from is only metastable, 0.07 J/m² over one that has left the phase, in r²SCAN+rVV10.", "r²SCAN+rVV10": 0.599, "r²SCAN": 0.443, "PBEsol": 0.41, "LDA": 0.364, "one-shot HSE06": 0.421}, {"member": "ZrO2", "note": "The bare film that its change counts from is only metastable, 0.05 J/m² over one that has left the phase, in r²SCAN+rVV10.", "r²SCAN+rVV10": 0.544, "r²SCAN": 0.404, "PBEsol": 0.364, "LDA": 0.312, "one-shot HSE06": 0.38}, {"member": "Hf0.5Zr0.5O2", "note": "The bare film that its change counts from is only metastable, 0.06 J/m² over one that has left the phase, in r²SCAN+rVV10.", "r²SCAN+rVV10": 0.57, "r²SCAN": 0.42, "PBEsol": 0.379, "LDA": 0.331, "one-shot HSE06": 0.395}], "agreement": {"margin": 0.02, "all methods": {"on_each_member's_sign": {"agree": 3, "disagree": 0}, "on_each_pair's_order": {"agree": 2, "disagree": 0, "too_close_to_tell": 1}}, "r²SCAN against r²SCAN+rVV10": {"on_each_member's_sign": {"agree": 3, "disagree": 0}, "on_each_pair's_order": {"agree": 2, "disagree": 0, "too_close_to_tell": 1}, "mean_difference": -0.149, "mean_absolute_difference_as_percent_of_the_mean_size": 26.0, "mean_absolute_difference_in_changes_between_members_as_percent_of_their_mean_size": 29.1}, "PBEsol against r²SCAN+rVV10": {"on_each_member's_sign": {"agree": 3, "disagree": 0}, "on_each_pair's_order": {"agree": 2, "disagree": 0, "too_close_to_tell": 1}, "mean_difference": -0.187, "mean_absolute_difference_as_percent_of_the_mean_size": 32.7, "mean_absolute_difference_in_changes_between_members_as_percent_of_their_mean_size": 20.0}, "LDA against r²SCAN+rVV10": {"on_each_member's_sign": {"agree": 3, "disagree": 0}, "on_each_pair's_order": {"agree": 2, "disagree": 0, "too_close_to_tell": 1}, "mean_difference": -0.235, "mean_absolute_difference_as_percent_of_the_mean_size": 41.2, "mean_absolute_difference_in_changes_between_members_as_percent_of_their_mean_size": 12.7}, "one-shot HSE06 against r²SCAN+rVV10": {"on_each_member's_sign": {"agree": 3, "disagree": 0}, "on_each_pair's_order": {"agree": 2, "disagree": 0, "too_close_to_tell": 1}, "mean_difference": -0.172, "mean_absolute_difference_as_percent_of_the_mean_size": 30.2, "mean_absolute_difference_in_changes_between_members_as_percent_of_their_mean_size": 25.5}}}, {"quantity": "the film's energy over the compound's usual crystal, against free H2O at 0 K, in meV per cation", "methods_and_checks": ["Single points, in VASP unless another code is named, on r²SCAN+rVV10 structures that the learned potential PET-MAD searched, at 0 K with static nuclei. One-shot HSE06 is HSE06's energy and levels on r²SCAN+rVV10's orbitals, without self-consistency. r²SCAN+rVV10's adsorption energies of water, with no vibrations, against 10 heats measured on oxides' powders: 39% off on average (our mark is 25%), and 10 are too large in size; the changes between them are 59% off (mark 50%), and 26 of 33 go the right way. This missed our marks. r²SCAN+rVV10's adsorption energies of water and ammonia, with no vibrations, against 6 from thermal desorption off single faces of TiO2 and MgO: 24% off on average (our mark is 25%), and 5 are too large in size; the changes between them are 40% off (mark 50%), and 6 of 6 go the right way. This met our marks. r²SCAN+rVV10's surface energies with water, against 7 measured on powders: 62% off on average (our mark is 25%), and 0 are too large in size; the changes between them are 92% off (mark 50%), and 13 of 17 go the right way. This missed our marks. A search with twice the effort, from another seed, found a lower form, by over 0.02 J/m², in 3 of 34 films with an ending or moved ions that keep their phase. The largest gain was 0.09 J/m², or 8% of their mean surface energy. The records give the forms so found, but a film with no such start may have missed as much."], "members": [{"member": "HfO2", "note": "The bare film that its change counts from is only metastable, 0.07 J/m² over one that has left the phase, in r²SCAN+rVV10.", "r²SCAN+rVV10": 180.7, "r²SCAN": 160.1, "PBEsol": 149.7, "LDA": 124.2, "one-shot HSE06": 167.0}, {"member": "ZrO2", "note": "The bare film that its change counts from is only metastable, 0.05 J/m² over one that has left the phase, in r²SCAN+rVV10.", "r²SCAN+rVV10": 166.0, "r²SCAN": 147.3, "PBEsol": 138.1, "LDA": 109.6, "one-shot HSE06": 155.6}, {"member": "Hf0.5Zr0.5O2", "note": "The bare film that its change counts from is only metastable, 0.06 J/m² over one that has left the phase, in r²SCAN+rVV10.", "r²SCAN+rVV10": 172.0, "r²SCAN": 151.7, "PBEsol": 141.0, "LDA": 114.2, "one-shot HSE06": 158.9}], "agreement": {"margin": 3.0, "all methods": {"on_each_member's_sign": {"agree": 3, "disagree": 0}, "on_each_pair's_order": {"agree": 2, "disagree": 0, "too_close_to_tell": 1}}, "r²SCAN against r²SCAN+rVV10": {"on_each_member's_sign": {"agree": 3, "disagree": 0}, "on_each_pair's_order": {"agree": 3, "disagree": 0}, "mean_difference": -19.9, "mean_absolute_difference_as_percent_of_the_mean_size": 11.5, "mean_absolute_difference_in_changes_between_members_as_percent_of_their_mean_size": 12.9}, "PBEsol against r²SCAN+rVV10": {"on_each_member's_sign": {"agree": 3, "disagree": 0}, "on_each_pair's_order": {"agree": 2, "disagree": 0, "too_close_to_tell": 1}, "mean_difference": -30.0, "mean_absolute_difference_as_percent_of_the_mean_size": 17.3, "mean_absolute_difference_in_changes_between_members_as_percent_of_their_mean_size": 21.1}, "LDA against r²SCAN+rVV10": {"on_each_member's_sign": {"agree": 3, "disagree": 0}, "on_each_pair's_order": {"agree": 3, "disagree": 0}, "mean_difference": -56.9, "mean_absolute_difference_as_percent_of_the_mean_size": 32.9, "mean_absolute_difference_in_changes_between_members_as_percent_of_their_mean_size": 9.5}, "one-shot HSE06 against r²SCAN+rVV10": {"on_each_member's_sign": {"agree": 3, "disagree": 0}, "on_each_pair's_order": {"agree": 3, "disagree": 0}, "mean_difference": -12.4, "mean_absolute_difference_as_percent_of_the_mean_size": 7.2, "mean_absolute_difference_in_changes_between_members_as_percent_of_their_mean_size": 22.4}}}, {"quantity": "the film's gap, in eV", "methods_and_checks": ["Single points, in VASP unless another code is named, on r²SCAN+rVV10 structures that the learned potential PET-MAD searched, at 0 K with static nuclei. One-shot HSE06 is HSE06's energy and levels on r²SCAN+rVV10's orbitals, without self-consistency. The crystals' ionisation energies in HSE06, one-shot or self-consistent, against 9 from photoemission on oxides and GaN: 7% off on average (our mark is 10%), and 3 are too large in size; the changes between them are 71% off (mark 50%), and 24 of 27 go the right way. This missed our marks. A search with twice the effort, from another seed, found a lower form, by over 0.02 J/m², in 3 of 34 films with an ending or moved ions that keep their phase. The largest gain was 0.09 J/m², or 8% of their mean surface energy. The records give the forms so found, but a film with no such start may have missed as much. With hydrogen on the faces, the levels depend on which of several nearly tied arrangements is lowest. In 33 of our first 94 watered films with several forms, those within 0.1 eV of each other differed by over 0.5 eV in the vacuum's step, and by up to 1.9 eV, or 30% of an ionisation energy. One-shot gaps are wider than self-consistent ones by 10% in TiO2, 32% in CeO2, and within 5% of them in our other compounds that had both."], "members": [{"member": "HfO2", "note": "The bare film that its change counts from is only metastable, 0.07 J/m² over one that has left the phase, in r²SCAN+rVV10.", "r²SCAN+rVV10": 4.79, "one-shot HSE06": 6.04}, {"member": "ZrO2", "note": "The bare film that its change counts from is only metastable, 0.05 J/m² over one that has left the phase, in r²SCAN+rVV10.", "r²SCAN+rVV10": 4.23, "one-shot HSE06": 5.44}, {"member": "Hf0.5Zr0.5O2", "note": "The bare film that its change counts from is only metastable, 0.06 J/m² over one that has left the phase, in r²SCAN+rVV10.", "r²SCAN+rVV10": 4.29, "one-shot HSE06": 5.51}], "agreement": {"margin": 0.05, "one-shot HSE06 against r²SCAN+rVV10": {"on_each_member's_sign": {"agree": 3, "disagree": 0}, "on_each_pair's_order": {"agree": 3, "disagree": 0}, "mean_difference": 1.23, "mean_absolute_difference_as_percent_of_the_mean_size": 27.6, "mean_absolute_difference_in_changes_between_members_as_percent_of_their_mean_size": 7.1}}}, {"quantity": "the crystal's ionisation energy through the film's faces, as their mean, in eV", "methods_and_checks": ["Single points, in VASP unless another code is named, on r²SCAN+rVV10 structures that the learned potential PET-MAD searched, at 0 K with static nuclei. One-shot HSE06 is HSE06's energy and levels on r²SCAN+rVV10's orbitals, without self-consistency. The crystals' ionisation energies in HSE06, one-shot or self-consistent, against 9 from photoemission on oxides and GaN: 7% off on average (our mark is 10%), and 3 are too large in size; the changes between them are 71% off (mark 50%), and 24 of 27 go the right way. This missed our marks. A search with twice the effort, from another seed, found a lower form, by over 0.02 J/m², in 3 of 34 films with an ending or moved ions that keep their phase. The largest gain was 0.09 J/m², or 8% of their mean surface energy. The records give the forms so found, but a film with no such start may have missed as much. With hydrogen on the faces, the levels depend on which of several nearly tied arrangements is lowest. In 33 of our first 94 watered films with several forms, those within 0.1 eV of each other differed by over 0.5 eV in the vacuum's step, and by up to 1.9 eV, or 30% of an ionisation energy. One-shot gaps are wider than self-consistent ones by 10% in TiO2, 32% in CeO2, and within 5% of them in our other compounds that had both."], "members": [{"member": "HfO2", "note": "The bare film that its change counts from is only metastable, 0.07 J/m² over one that has left the phase, in r²SCAN+rVV10.", "r²SCAN+rVV10": 7.21, "one-shot HSE06": 7.97}, {"member": "ZrO2", "note": "The bare film that its change counts from is only metastable, 0.05 J/m² over one that has left the phase, in r²SCAN+rVV10.", "r²SCAN+rVV10": 7.22, "one-shot HSE06": 7.97}, {"member": "Hf0.5Zr0.5O2", "note": "The bare film that its change counts from is only metastable, 0.06 J/m² over one that has left the phase, in r²SCAN+rVV10.", "r²SCAN+rVV10": 7.22, "one-shot HSE06": 7.98}], "agreement": {"margin": 0.05, "one-shot HSE06 against r²SCAN+rVV10": {"on_each_member's_sign": {"agree": 3, "disagree": 0}, "on_each_pair's_order": {"agree": 0, "disagree": 0, "too_close_to_tell": 3}, "mean_difference": 0.757, "mean_absolute_difference_as_percent_of_the_mean_size": 10.5, "mean_absolute_difference_in_changes_between_members_as_percent_of_their_mean_size": null}}}, {"quantity": "the energy of the change from the bare film, against free H2O at 0 K, in eV for each (H2O taken up)", "methods_and_checks": ["Single points, in VASP unless another code is named, on r²SCAN+rVV10 structures that the learned potential PET-MAD searched, at 0 K with static nuclei. One-shot HSE06 is HSE06's energy and levels on r²SCAN+rVV10's orbitals, without self-consistency. r²SCAN+rVV10's adsorption energies of water, with no vibrations, against 10 heats measured on oxides' powders: 39% off on average (our mark is 25%), and 10 are too large in size; the changes between them are 59% off (mark 50%), and 26 of 33 go the right way. This missed our marks. r²SCAN+rVV10's adsorption energies of water and ammonia, with no vibrations, against 6 from thermal desorption off single faces of TiO2 and MgO: 24% off on average (our mark is 25%), and 5 are too large in size; the changes between them are 40% off (mark 50%), and 6 of 6 go the right way. This met our marks. r²SCAN+rVV10's surface energies with water, against 7 measured on powders: 62% off on average (our mark is 25%), and 0 are too large in size; the changes between them are 92% off (mark 50%), and 13 of 17 go the right way. This missed our marks. A search with twice the effort, from another seed, found a lower form, by over 0.02 J/m², in 3 of 34 films with an ending or moved ions that keep their phase. The largest gain was 0.09 J/m², or 8% of their mean surface energy. The records give the forms so found, but a film with no such start may have missed as much."], "members": [{"member": "HfO2", "note": "The bare film that its change counts from is only metastable, 0.07 J/m² over one that has left the phase, in r²SCAN+rVV10.", "r²SCAN+rVV10": -2.557, "r²SCAN": -2.368, "PBEsol": -2.201, "LDA": -2.621, "one-shot HSE06": -2.102}, {"member": "ZrO2", "note": "The bare film that its change counts from is only metastable, 0.05 J/m² over one that has left the phase, in r²SCAN+rVV10.", "r²SCAN+rVV10": -2.286, "r²SCAN": -2.103, "PBEsol": -1.935, "LDA": -2.375, "one-shot HSE06": -1.862}, {"member": "Hf0.5Zr0.5O2", "note": "The bare film that its change counts from is only metastable, 0.06 J/m² over one that has left the phase, in r²SCAN+rVV10.", "r²SCAN+rVV10": -2.408, "r²SCAN": -2.227, "PBEsol": -2.088, "LDA": -2.535, "one-shot HSE06": -2.003}], "agreement": {"margin": 0.03, "all methods": {"on_each_member's_sign": {"agree": 3, "disagree": 0}, "on_each_pair's_order": {"agree": 3, "disagree": 0}}, "r²SCAN against r²SCAN+rVV10": {"on_each_member's_sign": {"agree": 3, "disagree": 0}, "on_each_pair's_order": {"agree": 3, "disagree": 0}, "mean_difference": 0.184, "mean_absolute_difference_as_percent_of_the_mean_size": 7.6, "mean_absolute_difference_in_changes_between_members_as_percent_of_their_mean_size": 3.0}, "PBEsol against r²SCAN+rVV10": {"on_each_member's_sign": {"agree": 3, "disagree": 0}, "on_each_pair's_order": {"agree": 3, "disagree": 0}, "mean_difference": 0.342, "mean_absolute_difference_as_percent_of_the_mean_size": 14.2, "mean_absolute_difference_in_changes_between_members_as_percent_of_their_mean_size": 13.3}, "LDA against r²SCAN+rVV10": {"on_each_member's_sign": {"agree": 3, "disagree": 0}, "on_each_pair's_order": {"agree": 3, "disagree": 0}, "mean_difference": -0.0933, "mean_absolute_difference_as_percent_of_the_mean_size": 3.9, "mean_absolute_difference_in_changes_between_members_as_percent_of_their_mean_size": 23.2}, "one-shot HSE06 against r²SCAN+rVV10": {"on_each_member's_sign": {"agree": 3, "disagree": 0}, "on_each_pair's_order": {"agree": 3, "disagree": 0}, "mean_difference": 0.428, "mean_absolute_difference_as_percent_of_the_mean_size": 17.7, "mean_absolute_difference_in_changes_between_members_as_percent_of_their_mean_size": 18.5}}}, {"quantity": "the mean surface stress, in N/m", "methods_and_checks": ["Single points, in VASP unless another code is named, on r²SCAN+rVV10 structures that the learned potential PET-MAD searched, at 0 K with static nuclei. One-shot HSE06 is HSE06's energy and levels on r²SCAN+rVV10's orbitals, without self-consistency. It hasn't been checked against measurements. A search with twice the effort, from another seed, found a lower form, by over 0.02 J/m², in 3 of 34 films with an ending or moved ions that keep their phase. The largest gain was 0.09 J/m², or 8% of their mean surface energy. The records give the forms so found, but a film with no such start may have missed as much."], "members": [{"member": "HfO2", "note": "The bare film that its change counts from is only metastable, 0.07 J/m² over one that has left the phase, in r²SCAN+rVV10.", "r²SCAN+rVV10": -0.63}, {"member": "ZrO2", "note": "The bare film that its change counts from is only metastable, 0.05 J/m² over one that has left the phase, in r²SCAN+rVV10.", "r²SCAN+rVV10": -1.14}, {"member": "Hf0.5Zr0.5O2", "note": "The bare film that its change counts from is only metastable, 0.06 J/m² over one that has left the phase, in r²SCAN+rVV10.", "r²SCAN+rVV10": -0.98}]}]}